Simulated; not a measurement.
{"formula": "BaNiSi3", "space_group": "Cmcm", "property": "electric field gradients and quadrupole couplings", "method": {"name": "r²SCAN", "program": "our DFT code", "known_error": "In our tests on 74 crystals, 83 quadrupole couplings of various elements lay typically 10% from the measured ones, and within 25% four times in five, though small ones can be far off."}, "notes": ["The gradients are for atoms at rest. Vzz is the tensor's principal value of largest size. A coupling is the size of eQVzz/h, for the isotope's tabulated quadrupole moment Q (Stone, IAEA, INDC(NDS)-0833, 2021). A site's number counts its element's sites in the structure's order.", "The gradient at Ni is less sure than the known error says. In our repeats of gradients over 0.3 × 10²¹ V/m² that passed our other checks, our DFT code's and VASP's sizes differed by over a quarter at 17 of 48 sites of Ni and 12 of 44 of Ir, against 4% of all others."], "caution": "Some of these results are doubtful; see the notes after them.", "values": {"sites": {"Ba": {"Vzz_1e21_V_per_m2": 5.62, "asymmetry": 0.07, "Vzz_axis": "along b", "isotope": "137Ba", "quadrupole_coupling_size_MHz": 32.1, "highest_NQR_line_MHz": 16.1}, "Ni": {"Vzz_1e21_V_per_m2": -0.86, "asymmetry": 0.85, "isotope": "61Ni", "quadrupole_coupling_size_MHz": 3.35, "highest_NQR_line_MHz": 1.87}, "Si1": {"Vzz_1e21_V_per_m2": -1.92, "asymmetry": 0.1}, "Si2": {"Vzz_1e21_V_per_m2": -5.04, "asymmetry": 0.38}}}, "structure": {"cell": {"a": 6.09, "b": 10.008, "c": 6.106}, "sites": [["Ba", "4c", 0, 0.2373, 0.25], ["Ni", "4c", 0, 0.6151, 0.25], ["Si", "4c", 0, 0.8736, 0.25], ["Si", "8e", 0.2827, 0, 0]], "relaxed_in": "r²SCAN", "starting_structure": "a calculated one from the Alexandria database"}, "ground_state": {"method": "r²SCAN", "program": "our DFT code", "energy_above_hull_meV_per_atom": 92, "magnetic_order": "none"}, "notes_on_the_results": {"notes": ["At Ni, Si1 and Si2, a coarser mesh of k-points may change the gradient by up to a quarter, or by 0.04 × 10²¹ V/m² where it is small.", "Where the asymmetry is near 1, Vzz's sign and axis say little."]}, "run_times": {"this_property": ["Our DFT code, r²SCAN single point with electric field gradients, 2 runs (10 atoms): 11 s (1,024 k-points) and 12 s (2,160 k-points) on 16 vCPUs (AMD EPYC)."]}}